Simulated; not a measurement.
{"material": "amorphous SiO₂/largely crystalline HfO₂ with an oxide layer of 75% Nb and 25% Ta", "family": "dipole layers between amorphous silica and largely crystalline hafnia", "design": {"dopant": "Ta", "codopant": "Nb", "share": 75}, "added_cations_1e14_per_cm2": {"Nb": 5.44, "Ta": 1.81}, "method": "Learned potentials made this structure. NEP89 quenched the two films, and PET-MAD relaxed them, and then, with every mass set to 25 u, melted the middle of the stack at 5000 K, held it at 3200 K for 4.5 ps, cooled it to 1400 K in 9 ps and then to 100 K, and relaxed it. r²SCAN at 500 eV (PAW, Γ point, dipole correction) then relaxed it for up to 12 steps, towards 0.12 eV/Å. Atoms tagged 0 stayed where the potentials put them, and those tagged 2 moved as one body. The undoped stacks' and crystalline oxides' values were calculated beforehand in the DFT code, with the same PAW files. A threshold shift is the vacuum step of a blank, which is the same stack with a layer of HfO₂, less this stack's.", "check_against_measurements": "This method missed its check: for six elements, differences between mean shifts were 0.32 V off, where 0.25 was allowed and predicting no change gives 0.44. That supports a large change's direction, and not its size. The other quantities are unchecked. No measured shift was compared for Nb.", "limits": "There is no silicon channel, gate metal or fixed charge, and the layer was put at the interface by hand. The potentials have no explicit long-range electrostatics. PET-MAD's energies favour large dipoles more than r²SCAN's do, so it probably exaggerates differences between layers. The slab's free faces can set its gap. The melt's height is fixed by an assumed volume for each oxide, which the added thickness mostly repeats.", "note": "This is one small glass. Its step scatters from glass to glass by 0.6 to 1.2 V, depending on the layer, so only the mean of many is a prediction. A state's shares are as the DFT code divides it among the atoms, and another division would give other shares.", "zero_of_the_shifts": "The blank only adds HfO₂ to HfO₂, which should shift nothing, yet its vacuum step lies 0.26 ± 0.05 V from that of the stack with no layer, for an unknown cause. So the zero of these shifts is unsure by about that much, and those from the blank were mostly more negative than the measured ones.", "threshold_shift_of_all_cells_V": {"mean": -0.292, "standard_error": 0.065, "cells": 128, "mean_from_the_stack_with_no_layer": -0.027}, "r2SCAN": {"vacuum_step_hafnia_less_silica_eV": -1.472, "slab_gap_eV": 3.343, "highest_filled_state_shares": {"O": 0.96, "Si": 0.0, "Hf": 0.03, "Nb": 0.01, "Ta": 0.0}, "lowest_empty_state_shares": {"O": 0.31, "Si": 0.01, "Hf": 0.02, "Nb": 0.65, "Ta": 0.02}, "threshold_shift_V": 0.103, "largest_force_left_eV_per_angstrom": 0.555, "dopants": {"Nb": {"effective_coordination_number": 5.07, "oxygen_bond_angstrom": 1.94, "share_of_its_oxygens_on_Si": 0.21, "share_of_its_oxygens_on_Hf": 0.57}, "Ta": {"effective_coordination_number": 4.39, "oxygen_bond_angstrom": 1.882, "share_of_its_oxygens_on_Si": 0.12, "share_of_its_oxygens_on_Hf": 0.5}}, "Si_O_Si_bridges": 44, "oxygens_on_one_Si": 8, "O_O_bonds": 0}, "structure_from_the_learned_potentials": {"cell_angstrom": [10.5, 10.5, 30.0], "elements": "O O Si O O O O Si Si O O Si O O O Si O O Si Si Si O O Si O O O Si O O Si Si O O O O O Si Si O O O Si Si O O Si O O Si O O O O O O O O O Si O Si Si O O O O Si Si O O Si Hf O O O Hf Hf O O O Hf O Hf O Hf Hf O O Hf Hf O O O O Hf O O O O Hf Hf O Hf Hf O O O O O O O O O Hf Hf Hf Hf O O O O O Hf O O Hf O O O O Hf O O O Hf Hf O O O Hf O O O O O O Nb O Nb O Ta Nb O O Nb Nb O O O Ta O Nb O O O O O O O O O", "tags": "1000101110101100011011011111001100111011010100010001010111100101000010001122121211112122222221222112121221121122111212221221111111121222112212211111111111111111111111111111", "positions_angstrom": [[9.556, 2.568, 10.625], [0.514, 7.755, 8.121], [7.578, 5.099, 6.16], [5.448, 2.96, 7.514], [1.93, 3.56, 14.558], [6.96, 9.418, 5.942], [9.259, 8.261, 11.024], [8.084, 2.692, 11.291], [2.589, 0.594, 9.517], [1.35, 4.02, 5.575], [5.881, 3.144, 14.308], [0.034, 3.964, 6.56], [1.29, 1.558, 9.52], [7.072, 5.366, 13.812], [3.249, 5.728, 5.806], [6.077, 6.374, 8.413], [7.47, 6.648, 5.586], [9.919, 6.119, 9.928], [10.304, 1.274, 10.05], [3.808, 7.034, 6.57], [2.586, 4.959, 13.987], [9.337, 6.266, 12.62], [5.039, 7.69, 5.741], [9.052, 9.732, 11.548], [0.037, 1.496, 14.002], [7.839, 10.265, 10.657], [6.915, 2.127, 10.304], [4.931, 5.175, 10.703], [6.71, 7.757, 7.846], [0.316, 5.029, 7.751], [6.666, 0.548, 9.902], [5.65, 4.575, 13.601], [4.504, 6.445, 7.944], [2.979, 3.756, 7.647], [8.041, 1.841, 12.69], [2.888, 0.262, 11.066], [1.138, 7.223, 11.629], [4.164, 3.02, 8.471], [10.041, 6.924, 11.333], [8.287, 10.282, 18.822], [4.05, 3.232, 5.323], [1.911, 5.857, 9.605], [5.555, 2.891, 5.908], [4.298, 0.025, 11.817], [9.461, 0.794, 8.754], [3.743, 1.508, 8.879], [9.966, 0.881, 7.224], [5.354, 10.4, 10.604], [0.534, 10.145, 6.912], [2.902, 4.169, 6.055], [2.411, 9.718, 8.651], [6.11, 6.034, 9.981], [6.595, 4.036, 5.395], [5.415, 4.408, 12.02], [0.008, 2.388, 6.948], [8.842, 9.761, 13.15], [3.851, 6.331, 11.122], [2.127, 5.01, 12.413], [10.358, 0.123, 11.177], [0.559, 6.25, 8.762], [9.084, 4.483, 5.994], [8.475, 4.976, 13.044], [1.488, 8.949, 7.565], [4.406, 3.974, 9.755], [8.576, 0.774, 6.414], [6.12, 1.372, 5.732], [6.996, 5.216, 7.695], [7.029, 0.372, 6.668], [2.252, 6.106, 11.186], [2.605, 8.134, 6.679], [6.599, 0.377, 8.293], [6.583, 7.89, 6.222], [9.37, 1.056, 17.435], [6.799, 0.502, 14.85], [6.445, 5.54, 24.669], [1.526, 0.292, 22.863], [4.405, 3.737, 20.502], [2.637, 9.039, 23.145], [8.422, 2.087, 21.018], [9.303, 3.79, 22.665], [4.018, 7.89, 15.476], [9.233, 7.213, 20.486], [5.289, 7.732, 18.762], [1.767, 2.195, 18.735], [4.003, 2.042, 24.633], [4.198, 7.405, 20.531], [0.05, 0.289, 24.25], [4.056, 0.293, 22.669], [9.251, 2.042, 24.624], [2.64, 2.042, 23.154], [7.887, 5.539, 23.141], [9.25, 5.545, 24.62], [6.446, 9.035, 24.67], [0.091, 5.687, 20.954], [1.194, 2.04, 24.677], [5.301, 0.286, 24.254], [4.053, 3.789, 22.67], [10.354, 1.41, 19.313], [1.833, 8.282, 17.023], [6.772, 3.788, 22.862], [2.959, 6.524, 16.751], [5.3, 7.287, 24.248], [0.233, 9.916, 17.72], [5.301, 3.788, 24.255], [7.889, 2.039, 23.147], [2.84, 5.439, 20.942], [5.263, 5.687, 20.395], [1.523, 3.79, 22.864], [3.55, 3.08, 18.783], [8.133, 5.481, 21.05], [9.3, 7.289, 22.658], [6.773, 0.288, 22.86], [2.798, 9.07, 20.922], [7.814, 7.272, 18.983], [6.693, 9.069, 19.37], [0.048, 3.79, 24.253], [9.279, 0.229, 20.534], [2.637, 5.542, 23.147], [1.192, 5.542, 24.671], [9.304, 0.294, 22.662], [2.67, 7.22, 19.122], [4.051, 7.287, 22.663], [6.446, 2.036, 24.674], [1.56, 9.007, 19.078], [10.14, 4.642, 16.223], [0.915, 3.678, 19.843], [4.084, 0.352, 20.526], [2.876, 2.016, 21.038], [7.49, 5.651, 16.872], [9.703, 7.376, 16.178], [2.569, 0.295, 18.993], [0.048, 7.289, 24.245], [8.038, 8.999, 21.018], [1.52, 7.29, 22.853], [4.003, 9.038, 24.62], [7.887, 9.039, 23.139], [6.142, 5.849, 18.429], [4.626, 5.668, 17.23], [6.771, 7.289, 22.852], [1.195, 9.037, 24.67], [9.389, 3.88, 20.581], [9.252, 9.04, 24.615], [4.001, 5.542, 24.625], [9.067, 4.517, 18.727], [5.408, 1.97, 20.468], [4.027, 9.168, 12.733], [9.293, 10.188, 15.795], [5.823, 2.063, 18.312], [6.004, 3.867, 18.971], [5.273, 1.434, 14.761], [4.723, 1.158, 12.882], [0.212, 8.877, 16.074], [1.438, 5.58, 19.569], [2.062, 6.101, 14.993], [5.352, 9.117, 20.884], [9.234, 5.785, 17.337], [8.761, 0.902, 14.167], [1.29, 9.077, 14.492], [7.562, 1.962, 17.901], [7.992, 4.24, 11.676], [3.202, 9.11, 14.44], [5.017, 1.99, 16.61], [0.142, 3.125, 15.128], [1.805, 5.142, 17.785], [9.532, 4.025, 13.83], [4.219, 5.098, 14.158], [3.694, 0.222, 15.137], [0.041, 9.054, 20.393], [0.694, 2.176, 16.937], [5.446, 0.16, 18.793], [8.877, 2.17, 15.723], [0.013, 6.898, 18.802]]}, "structure_after_r2SCAN": {"cell_angstrom": [10.5, 10.5, 30.0], "elements": "O O Si O O O O Si Si O O Si O O O Si O O Si Si Si O O Si O O O Si O O Si Si O O O O O Si Si O O O Si Si O O Si O O Si O O O O O O O O O Si O Si Si O O O O Si Si O O Si Hf O O O Hf Hf O O O Hf O Hf O Hf Hf O O Hf Hf O O O O Hf O O O O Hf Hf O Hf Hf O O O O O O O O O Hf Hf Hf Hf O O O O O Hf O O Hf O O O O Hf O O O Hf Hf O O O Hf O O O O O O Nb O Nb O Ta Nb O O Nb Nb O O O Ta O Nb O O O O O O O O O", "tags": "1000101110101100011011011111001100111011010100010001010111100101000010001122121211112122222221222112121221121122111212221221111111121222112212211111111111111111111111111111", "positions_angstrom": [[9.577, 2.707, 10.522], [0.514, 7.755, 8.121], [7.578, 5.099, 6.16], [5.448, 2.96, 7.514], [1.744, 3.736, 14.681], [6.96, 9.418, 5.942], [9.436, 8.395, 10.919], [8.105, 2.808, 11.201], [2.581, 0.601, 9.511], [1.35, 4.02, 5.575], [5.866, 3.212, 14.338], [0.034, 3.964, 6.56], [1.297, 1.586, 9.479], [6.977, 5.468, 13.748], [3.249, 5.728, 5.806], [6.077, 6.374, 8.413], [7.47, 6.648, 5.586], [9.919, 6.14, 9.931], [10.302, 1.369, 10.014], [3.808, 7.034, 6.57], [2.496, 5.024, 13.971], [9.218, 6.412, 12.568], [5.039, 7.69, 5.741], [9.062, 9.813, 11.506], [-0.067, 1.66, 14.004], [7.82, 10.272, 10.616], [6.962, 2.197, 10.212], [4.917, 5.178, 10.702], [6.71, 7.757, 7.846], [0.316, 5.029, 7.751], [6.668, 0.611, 9.892], [5.585, 4.616, 13.594], [4.504, 6.445, 7.944], [2.979, 3.756, 7.647], [8.043, 1.929, 12.579], [2.864, 0.284, 11.066], [1.146, 7.194, 11.654], [4.164, 3.02, 8.471], [10.047, 6.986, 11.311], [8.0, 10.346, 18.692], [4.05, 3.232, 5.323], [1.905, 5.85, 9.601], [5.555, 2.891, 5.908], [4.272, 0.117, 11.846], [9.461, 0.794, 8.754], [3.743, 1.508, 8.879], [9.966, 0.881, 7.224], [5.354, 10.544, 10.654], [0.534, 10.145, 6.912], [2.902, 4.169, 6.055], [2.411, 9.718, 8.651], [6.096, 6.043, 9.984], [6.595, 4.036, 5.395], [5.37, 4.391, 12.016], [0.008, 2.388, 6.948], [8.778, 9.803, 13.098], [3.832, 6.324, 11.134], [2.09, 4.954, 12.384], [10.315, 0.305, 11.221], [0.559, 6.25, 8.762], [9.084, 4.483, 5.994], [8.392, 5.095, 12.999], [1.488, 8.949, 7.565], [4.409, 3.979, 9.747], [8.576, 0.774, 6.414], [6.12, 1.372, 5.732], [6.996, 5.216, 7.695], [7.029, 0.372, 6.668], [2.237, 6.074, 11.185], [2.605, 8.134, 6.679], [6.599, 0.377, 8.293], [6.583, 7.89, 6.222], [9.203, 1.058, 17.356], [6.73, 0.543, 14.77], [6.041, 5.629, 24.56], [1.122, 0.381, 22.754], [4.045, 3.952, 20.436], [2.233, 9.128, 23.036], [8.019, 2.162, 20.878], [8.899, 3.88, 22.555], [3.996, 7.986, 15.537], [9.005, 7.316, 20.383], [5.066, 7.736, 18.692], [1.454, 2.191, 18.914], [3.599, 2.131, 24.524], [3.896, 7.459, 20.448], [-0.353, 0.378, 24.141], [3.652, 0.382, 22.56], [8.848, 2.131, 24.515], [2.236, 2.131, 23.044], [7.483, 5.628, 23.032], [8.846, 5.634, 24.511], [6.042, 9.124, 24.56], [-0.215, 5.72, 20.778], [0.79, 2.129, 24.568], [4.898, 0.375, 24.145], [3.65, 3.878, 22.56], [10.171, 1.276, 19.294], [1.736, 8.43, 16.935], [6.368, 3.876, 22.753], [2.816, 6.642, 16.711], [4.896, 7.376, 24.138], [-0.014, 9.876, 17.642], [4.897, 3.877, 24.146], [7.485, 2.128, 23.038], [2.499, 5.55, 20.884], [5.009, 5.756, 20.358], [1.119, 3.879, 22.754], [2.7, 3.818, 18.97], [7.744, 5.653, 20.99], [8.897, 7.378, 22.549], [6.369, 0.377, 22.75], [2.441, 9.109, 20.82], [7.634, 7.436, 18.841], [6.421, 9.12, 19.27], [-0.356, 3.879, 24.143], [8.935, 0.284, 20.459], [2.233, 5.631, 23.038], [0.789, 5.631, 24.562], [8.901, 0.383, 22.553], [2.438, 7.219, 19.016], [3.647, 7.376, 22.554], [6.042, 2.125, 24.564], [1.244, 8.97, 19.011], [9.694, 4.62, 16.317], [0.219, 3.712, 19.566], [3.768, 0.361, 20.397], [2.372, 2.042, 20.837], [7.18, 6.044, 16.65], [9.675, 7.392, 15.97], [2.356, 0.291, 18.87], [-0.356, 7.378, 24.135], [7.678, 9.095, 20.922], [1.116, 7.379, 22.743], [3.599, 9.127, 24.51], [7.483, 9.128, 23.03], [5.974, 5.897, 18.353], [4.415, 5.671, 17.217], [6.367, 7.378, 22.743], [0.791, 9.126, 24.56], [8.874, 4.035, 20.448], [8.848, 9.129, 24.506], [3.597, 5.631, 24.516], [8.378, 4.896, 18.689], [4.894, 2.104, 20.308], [4.068, 9.262, 12.77], [9.208, 10.248, 15.674], [5.812, 2.11, 18.34], [5.575, 3.913, 18.864], [5.223, 1.501, 14.767], [4.632, 1.289, 12.902], [0.12, 8.945, 15.933], [1.182, 5.474, 19.367], [2.039, 6.295, 14.851], [5.0, 9.186, 20.772], [8.897, 6.009, 17.221], [8.679, 0.967, 14.08], [1.276, 9.217, 14.421], [7.582, 2.21, 18.009], [7.97, 4.343, 11.615], [3.194, 9.172, 14.452], [5.018, 2.077, 16.659], [-0.045, 3.228, 15.193], [1.388, 5.429, 17.522], [9.425, 4.181, 13.85], [4.133, 5.085, 14.142], [3.681, 0.283, 15.178], [-0.298, 9.114, 20.344], [0.484, 2.222, 16.969], [5.246, 0.252, 18.761], [8.689, 2.189, 15.662], [-0.171, 7.038, 18.738]]}, "run_times": ["melt and quench of 2 cells with the learned potential PET-MAD, 64 runs (172 atoms): 2,526 to 6,703 s each on 4 vCPUs (AMD EPYC, Intel Xeon).", "r²SCAN relaxation, 128 runs (172 atoms): 105 to 1,336 s each on 16 vCPUs (AMD EPYC, Intel Xeon).", "HSE06 single point, 4 runs (172 atoms): 536 to 884 s each on 16 vCPUs (AMD EPYC)."]}